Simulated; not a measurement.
{"kind": "a ferroelectric domain wall's energy and its barrier to moving", "material": "ZnSe", "phase": "wurtzite (P6₃mc), whose non-polar parent has flat hexagonal layers. That phase is assumed, and needn't be the stable one, nor switch in practice", "condition": "a bulk crystal strained across its polar axis, by +3% in both directions, with c relaxed, as in a film", "wall": "180° wall on (11-20), the armchair inversion boundary", "method": "Plane-wave PAW DFT at 0 K, with no applied field and no zero-point energy, in our DFT code, whose builds are named with the runs below. The main method is r²SCAN+rVV10, on whose forces the structures were relaxed. The periodic cell has 60 sites and two walls, and is 31 Å long. Its first two vectors are the single domain's, and its third was free, under that domain's own stress, so that the energies are enthalpies. The two domains were joined at a plane and relaxed, from 3 starts. The learned potential PET-MAD then relaxed 15 shaken or shifted copies of one wall, and DFT tried 1 of the other forms that it found. The step is a climbing elastic band of 7 images, on which one wall moves by 2.05 Å to its next like place, everywhere at once. PET-MAD relaxed 4 starting paths, and DFT 2 of them, with steps that the potential proposed. All that was done again in r²SCAN and PBEsol, each from its own relaxed crystal. The values in LDA and HSE06 are single points on the main method's structures, stretched to each one's own lattice, which tend to agree better than separate relaxations would. Our DFT code's energies are on a 3×3×1 k-mesh through Γ, where the relaxations had it shifted, at a cutoff of 450 eV (300 in HSE06). Its search for lower electronic states was on for each of those points, which were closed shells, without spin. A real wall moves far more easily, by small nuclei and with the help of heat.", "numerical_checks": "In a few early wurtzites and PbTiO₃, VASP's wall energies and barriers on the same structures lay within 3% of these. In 19 walls a search three times as wide changed no energy by over 0.1%, and lowered no barrier by over 3.4 mJ/m² (7%). In short cells of 17 wurtzites and PbTiO₃ the RPA's wall energies lay 3 to 14% over r²SCAN's, and its barriers within 9%. In AgI, CuI and CuBr its energies were 25 to 290% higher, and its barriers up to 41%. In nine fluorites its energies lay within 3%, but for the Pbca wall's, which were about 10 mJ/m² (35 to 71%) lower, and its barriers were up to 54% higher. In longer cells GaN's values moved by under 1%, and the energy and barrier of PbTiO₃'s 90° wall by 1.5 and 11%.", "series": ["The 180° wall on (11-20), the armchair inversion boundary, in bulk ZnSe that is strained across its polar axis, changing the biaxial strain"], "lab_check": "No measured barrier or binding energy was found, nor any directly measured wall energy, so those are unchecked. The main method met five of six marks on walls' structure and gap, which were set beforehand. At GaN's (10-10) wall one domain's Ga layers lie 7.5 pm along c from the other's N layers, against a measured 8 ± 1 (7% less), and the wall expands by 4.7 pm, against 0 ± 4, which is the miss (1.7% of the planes' spacing; Labat et al., doi:10.1021/acsnano.5b03857). That plane is lower than (11-20), as is seen. The gap there is unchanged within 0.4%, where luminescence suggests a fall of 0.55% (arXiv:1607.04036). That met its mark only barely, so small changes of a gap shouldn't be trusted. In GaN with 31% Sc, the steps between facing columns are 2% larger for the metals, and 15% smaller for N, than those imaged in a film that its authors modelled at that share (arXiv:2312.08645).", "wall_energy_mJ_per_m2": {"r²SCAN+rVV10": 133.9, "r²SCAN": 119.8, "PBEsol": 119.4, "LDA": 138.1, "HSE06": 109.4}, "barrier_to_one_step_mJ_per_m2": {"r²SCAN+rVV10": 107.8, "r²SCAN": 107.5, "PBEsol": 110.1, "LDA": 117.9, "HSE06": 104.8}, "agreement": "The methods agree on the sign of the wall's energy, and span 21% of the largest value. The methods agree on the sign of the barrier, and span 11% of the largest value.", "frame": "The wall lies in the xy plane, with the domain A above it and B below, and a step moves it upwards, so that B grows. From the non-polar parent, A's cations are shifted against its anions towards +x, and B's towards −x, and at a 90° wall both towards +z as well. A row is a line of atoms along x.", "in_r²SCAN+rVV10": {"single_domain": {"lattice_Å": {"a": 4.101, "c": 6.433}, "tensile_stress_GPa": {"a": 3.7, "c": 0.0}, "change_of_polarisation_as_the_wall_passes_by_Berry_phases_µC_per_cm2": 109.5}, "expansion_across_the_wall_pm": 10, "offset_of_A's_cation_lattice_from_B's_along_x_and_y_pm": [107, 0], "rows_across_the_wall": {"columns": "element, height above the wall (Å), shift along x (Å) from the middle of its three anions in the basal plane and the two along c", "rows": ["Zn -7.2 -0.759", "Zn -7.2 -0.759", "Zn -5.1 -0.762", "Zn -5.1 -0.762", "Zn -3.1 -0.756", "Zn -3.1 -0.756", "Zn -1.0 -0.673", "Zn -1.0 -0.673", "Zn 1.0 0.673", "Zn 1.0 0.673", "Zn 3.1 0.756", "Zn 3.1 0.756", "Zn 5.1 0.762", "Zn 5.1 0.762", "Zn 7.2 0.760", "Zn 7.2 0.760"]}, "bonds_and_charges": {"about": "An ion's neighbours are the counter-ions within 1.27 times the mean of its three shortest bonds.", "in_a_domain": {"Zn": {"ions_by_number_of_neighbours": {"4": 2}, "shortest_mean_longest_bond_Å": [2.456, 2.479, 2.487], "least_and_most_Bader_charge": [0.85, 0.85]}, "Se": {"least_and_most_Bader_charge": [-0.85, -0.85]}}, "within_2.9_Å_of_the_wall": {"Zn": {"ions_by_number_of_neighbours": {"4": 4}, "shortest_mean_longest_bond_Å": [2.457, 2.484, 2.533], "least_and_most_Bader_charge": [0.85, 0.85]}, "Se": {"least_and_most_Bader_charge": [-0.86, -0.86]}}, "the_same_at_the_top_of_the_step": {"Zn": {"ions_by_number_of_neighbours": {"3": 1, "4": 5}, "shortest_mean_longest_bond_Å": [2.432, 2.473, 2.529], "least_and_most_Bader_charge": [0.85, 0.86]}, "Se": {"least_and_most_Bader_charge": [-0.91, -0.84]}}}, "step": {"wall's_area_in_the_cell_Å2": 45.7, "images'_energies_meV": [0, 44, 200, 306, 182, 306, 184, 29, 0], "share_of_the_step's_dipole_by_formal_charges": [0.0, 0.04, 0.15, 0.29, 0.5, 0.71, 0.86, 0.97, 1.0], "furthest_move": "Zn, by 1.09 Å", "order": "The cell's 2 moving rows go one after another."}}, "in_r²SCAN": {"lattice_Å": {"a": 4.12, "c": 6.463}, "tensile_stress_GPa": {"a": 3.6, "c": 0.0}, "change_of_polarisation_as_the_wall_passes_by_Berry_phases_µC_per_cm2": 108.8}, "in_PBEsol": {"lattice_Å": {"a": 4.096, "c": 6.419}, "tensile_stress_GPa": {"a": 3.5, "c": 0.0}, "change_of_polarisation_as_the_wall_passes_by_Berry_phases_µC_per_cm2": 110.0}, "band_edges": {"about": "On the k-mesh, with the potentials lined up in the middles of the domains.", "r²SCAN+rVV10": {"gap_of_a_single_domain_eV": 1.718, "gap_of_the_cell_with_walls_eV": 1.707, "shifts_of_its_valence_and_conduction_edges_eV": [0.03, 0.02]}, "HSE06": {"gap_of_a_single_domain_eV": 2.14, "gap_of_the_cell_with_walls_eV": 2.127, "shifts_of_its_valence_and_conduction_edges_eV": [0.03, 0.02]}}, "structure_in_r²SCAN+rVV10": {"about": "The atoms within 5.5 Å of the plane where the domains were joined, in Å.", "cell": [[6.433, 0.0, 0.0], [0.0, 7.103, 0.0], [0.0, 3.55, 30.961]], "atoms": ["Zn -0.551 2.257 -5.176", "Zn 2.666 4.611 -5.175", "Se 0.210 4.624 -5.168", "Se 3.427 2.244 -5.168", "Zn -0.547 5.816 -3.115", "Zn 2.670 1.052 -3.115", "Se 0.216 1.074 -3.127", "Se 3.432 5.794 -3.127", "Zn -0.560 2.303 -1.126", "Zn 2.657 4.564 -1.126", "Se 0.187 4.644 -1.061", "Se 3.403 2.224 -1.061", "Zn 0.535 5.854 1.136", "Zn 3.752 1.013 1.136", "Se -0.211 1.092 1.071", "Se 3.005 5.775 1.071", "Zn 0.522 2.264 3.124", "Zn 3.739 4.603 3.125", "Se -0.240 4.625 3.138", "Se 2.976 2.242 3.138", "Zn 0.526 5.807 5.187", "Zn 3.743 1.060 5.188", "Se -0.235 1.072 5.177", "Se 2.982 5.795 5.177"]}, "run_times": ["r²SCAN+rVV10 relaxation of the unit cell in our DFT code, with starts or steps proposed by the learned potential PET-MAD, and its Berry phases, 2 runs (4 atoms): 87 to 141 s each on 8 vCPUs (Intel Xeon).", "r²SCAN+rVV10 relaxations and elastic bands of a clean wall in our DFT code, with starts or steps proposed by the learned potential PET-MAD (60 atoms): 1,693 s on 16 vCPUs (Intel Xeon).", "r²SCAN+rVV10 single points in our DFT code, with a search for lower electronic states (60 atoms): 182 s on 16 vCPUs (Intel Xeon).", "LDA relaxation of the unit cell in our DFT code, with starts or steps proposed by the learned potential PET-MAD, and its Berry phases, 2 runs (4 atoms): 85 to 88 s each on 8 vCPUs (Intel Xeon).", "LDA single points in our DFT code, with a search for lower electronic states (60 atoms): 88 s on 16 vCPUs (Intel Xeon).", "HSE06 relaxation of the unit cell in our DFT code, with starts or steps proposed by the learned potential PET-MAD, 2 runs (4 atoms): 32 to 44 s each on 8 vCPUs (AMD EPYC, Intel Xeon).", "HSE06 single points in our DFT code, with a search for lower electronic states (60 atoms): 1,782 s on 16 vCPUs (Intel Xeon).", "r²SCAN relaxation of the unit cell in our DFT code, with starts or steps proposed by the learned potential PET-MAD, and its Berry phases, 2 runs (4 atoms): 35 to 72 s each on 8 vCPUs (AMD EPYC, Intel Xeon).", "r²SCAN relaxations and elastic bands of a clean wall in our DFT code, with starts or steps proposed by the learned potential PET-MAD (60 atoms): 3,762 s on 16 vCPUs (Intel Xeon).", "r²SCAN single points in our DFT code, with a search for lower electronic states (60 atoms): 211 s on 16 vCPUs (Intel Xeon).", "PBEsol relaxation of the unit cell in our DFT code, with starts or steps proposed by the learned potential PET-MAD, and its Berry phases, 2 runs (4 atoms): 61 to 63 s each on 8 vCPUs (Intel Xeon).", "PBEsol relaxations and elastic bands of a clean wall in our DFT code, with starts or steps proposed by the learned potential PET-MAD (60 atoms): 1,251 s on 16 vCPUs (Intel Xeon).", "PBEsol single points in our DFT code, with a search for lower electronic states (60 atoms): 76 s on 16 vCPUs (AMD EPYC)."]}